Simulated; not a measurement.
{"formula": "FeS2", "space_group": "Pa-3", "property": "sound speeds, the Debye temperature, and rough estimates of the thermal conductivity", "method": {"name": "Christoffel's equation for sound, starting from the crystal as relaxed in OFR2", "program": "VASP 6.6.1", "run_in": "OFR2", "by_quantity": ["Debye temperature, longitudinal speed of sound, transverse speed of sound: OFR2, from the elastic constants"], "in_general": "The elastic constants, from strained cells in the ground state's own method, give the speeds and the Debye temperature. Cahill's model gives the conductivity of a glass, and Slack's formula a rough one for the crystal, with no scattering calculated and the anharmonicity guessed from Poisson's ratio. In our test on 51 measured crystals, with r²SCAN's elastic constants, Slack's was typically off by a factor of 2.6, either way. The ground state's own program gives the stresses. Our own scripts fit the elastic constants to them, and apply the published formulas."}, "structure": {"cell": {"a": 5.38}, "sites": [["Fe", "4a", 0, 0, 0], ["S", "8c", 0.3829, 0.3829, 0.3829]], "relaxed_in": "OFR2", "starting_structure": "a measured one from the Crystallography Open Database"}, "values": {"longitudinal_sound_speed_of_a_polycrystal_in_km/s": 8.35, "shear_sound_speed_of_a_polycrystal_in_km/s": 5.29, "Debye_mean_of_the_sound_speeds_in_km/s": 5.79, "highest_sound_speed_in_any_direction_in_km/s": 9.05, "lowest_sound_speed_in_any_direction_in_km/s": 4.81, "acoustic_impedance_of_a_polycrystal_in_MRayl": 42.7, "Debye_temperature_from_the_elastic_constants_in_K": 733, "least_lattice_thermal_conductivity_at_300_K_by_Cahill's_model_in_W/(m_K)": 1.41, "lattice_thermal_conductivity_at_300_K_by_Slack's_formula_in_W/(m_K)": 58.6}, "notes_on_the_results": {"notes": ["Sound, from the elastic constants by VASP's OFR2: in a polycrystal 8.35 km/s lengthwise and 5.29 in shear, from a bulk modulus of 166 GPa, a shear modulus of 143 GPa and a density of 5.12 g/cm³. Its acoustic impedance is 42.7 MRayl.", "The three waves' speeds in km/s are 9.05, 4.81 and 4.81 along a. Over all directions they range from 4.81 to 9.05.", "Debye temperature: 733 K, from a mean speed of 5.79 km/s, which is over the single crystal's directions and weights the slowest waves most.", "Cahill's model gives 1.41 W/(m K) at 300 K for the conductivity that its lattice would have as a glass, which is roughly the least that it could have.", "Slack's formula gives 59 W/(m K) at 300 K, for 12 atoms in the primitive cell and a Grüneisen parameter of 1.16, which is only guessed from Poisson's ratio, 0.16. No scattering of phonons was calculated."]}, "run_times": {"this_calculation": ["The learned potential PET-OMat, finite-difference Hessian to precondition DFT's relaxation, 2 runs (12 atoms): 8 s each on 4 vCPUs (AMD EPYC).", "VASP, OFR2 relaxation in a fixed cell for the elastic constants, 2 runs (12 atoms, 432 k-points, 2 steps): 6.1 to 8.9 min each on 32 vCPUs (AMD EPYC).", "Together these used 8.0 vCPU-hours."]}}